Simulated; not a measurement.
{"formula": "Sr2MgPt3Al4", "space_group": "P-4m2", "property": "relaxed structure and formation energy", "method": {"name": "r²SCAN", "program": "our DFT code", "known_error": "On alloys and other crystals with few anions or none in our tests, it missed measured formation enthalpies by 0.05 eV per atom and volumes by 1.5% on average. Its competing phases and elements may have used any of our builds. Put on one zero, their energies agreed within 0.13 meV per atom in nine of ten, but about one magnetic run in fifty ended in another state."}, "notes": ["A learned potential took the relaxation's first steps, and DFT finished it. No distortion of lower symmetry was looked for, except any that an order of spins or orbitals brings, so the crystal may be unstable against one.", "The values with spin–orbit coupling rest on a further run, with no atom moved. All the others leave it out. In our tests on six compounds, our DFT code and VASP differed by 0.01 eV per atom on average in the coupling's effect on the formation energy.", "The hull is built from a list of measured and predicted phases of these elements, in the same method. Most of those were relaxed by a learned potential and then loosely by DFT, which in a few left the potential's cell as it was.", "In our tests the cohesive energies of 22 transition metals missed by 0.4 eV per atom on average, and a compound carries its elements' errors in proportion.", "The states at the Fermi level are averaged over about 0.1 eV.", "A label such as Pt1 counts that element's sites, in the structure's order.", "The formation energy is relative to fcc Sr (ferromagnetic in r²SCAN, unlike the real metal; the moments lower that metal by about 8 meV per Sr atom), hcp Mg, fcc Pt and fcc Al.", "Our list of phases has no other structure of this formula, so none was compared."], "structure": {"cell": {"a": 4.313, "c": 11.017}, "sites": [["Sr", "2g", 0, 0.5, 0.258], ["Mg", "1a", 0, 0, 0], ["Pt", "1b", 0.5, 0.5, 0], ["Pt", "2g", 0, 0.5, 0.624], ["Al", "1c", 0.5, 0.5, 0.5], ["Al", "1d", 0, 0, 0.5], ["Al", "2g", 0, 0.5, 0.8572]], "relaxed_in": "r²SCAN", "before_relaxation": {"source": "a calculated one from the Alexandria database", "space_group": "P-4m2", "cell": {"a": 4.296, "c": 11.263}, "sites": [["Sr", "2g", 0, 0.5, 0.2593], ["Mg", "1a", 0, 0, 0], ["Pt", "1b", 0.5, 0.5, 0], ["Pt", "2g", 0, 0.5, 0.6243], ["Al", "1c", 0.5, 0.5, 0.5], ["Al", "1d", 0, 0, 0.5], ["Al", "2g", 0, 0.5, 0.8544]]}}, "values": {"formation_energy_eV_per_atom": -0.83, "energy_above_hull_meV_per_atom": 88, "cohesive_energy_eV_per_atom": 4.5, "band_gap_eV": 0.0, "states_at_fermi_level_per_eV_per_atom": 0.57, "unenhanced_sommerfeld_coefficient_mJ_per_K2_per_mol_of_atoms": 1.35, "density_g_per_cm3": 7.23, "volume_Å3_per_atom": 20.5, "magnetic_order": "none", "formation_energy_with_spin_orbit_eV_per_atom": -0.818, "band_gap_with_spin_orbit_eV": 0.0, "states_at_fermi_level_with_spin_orbit_per_eV_per_atom": 0.56, "dimensions_of_bonding": 3, "is_polar": false, "nearest_neighbours_Å": {"Pt–Al": 2.55, "Mg–Al": 2.67, "Sr–Al": 3.3}, "neighbours": {"Sr": "8 Al (4 at 3.30 and 4 at 3.43 Å), 6 Pt (4 at 3.32 and 2 at 3.57 Å) and 2 Mg at 3.57 Å", "Mg": "4 Al at 2.67 Å, 4 Pt at 3.05 Å and 4 Sr at 3.57 Å [distorted cuboctahedron]", "Pt1": "4 Al at 2.67 Å, 4 Mg at 3.05 Å and 4 Sr at 3.57 Å [distorted cuboctahedron]", "Pt2": "5 Al (4 at 2.55 and 1 at 2.57 Å) and 4 Sr at 3.32 Å", "Al1 and Al2": "4 Pt at 2.55 Å, 4 Al at 3.05 Å and 4 Sr at 3.43 Å [distorted cuboctahedron]", "Al3": "3 Pt (1 at 2.57 and 2 at 2.67 Å), 2 Mg at 2.67 Å and 4 Sr at 3.30 Å"}, "lowest_mixture_of_other_formulas": [{"formula": "SrPtAl2", "space_group": "Cmcm", "share_of_atoms": 0.533, "formation_energy_eV_per_atom": -0.888, "structure_is_by_analogy": true}, {"formula": "Mg3Pt2Al", "space_group": "Fd-3m", "share_of_atoms": 0.2, "formation_energy_eV_per_atom": -0.853}, {"formula": "SrPt2Al2", "space_group": "I4/mmm", "share_of_atoms": 0.167, "formation_energy_eV_per_atom": -1.071, "structure_is_from": "OQMD"}, {"formula": "SrPtAl", "space_group": "P4/nmm", "share_of_atoms": 0.1, "formation_energy_eV_per_atom": -0.947, "structure_is_from": "Alexandria"}], "energy_above_that_mixture_meV_per_atom": 88}, "notes_on_the_results": {"notes": ["No lower state came from starting with parallel spins."]}, "run_times": {"relaxation_and_ground_state": ["The learned potential PET-MAD, first guess at the structure, which DFT may not use (10 atoms): 14 s on 4 vCPUs (Intel Xeon).", "Our DFT code, r²SCAN single point, 5 runs (10 atoms): from 10 s (192 k-points, light settings) to 34 s (192 k-points, spin-polarised, light settings) on 4 vCPUs, summing to 1.8 min.", "Our DFT code, r²SCAN relaxation, 2 runs (10 atoms): 12 s (432 k-points, 4 steps) and 13 s (196 k-points, 6 steps) on 16 vCPUs.", "Our DFT code, r²SCAN single point with band energies (10 atoms, 256 k-points, bands at 121 k-points): 14 s on 16 vCPUs (AMD EPYC).", "Our DFT code, r²SCAN single point with density of states (10 atoms, 147 k-points, 1,176-point k-mesh for the density of states): 10 s on 16 vCPUs (AMD EPYC).", "Our DFT code, r²SCAN+SOC single point with density of states (10 atoms, 147 k-points, 1,176-point k-mesh for the density of states): 29 s on 16 vCPUs (AMD EPYC).", "Together these used 29 vCPU-minutes."]}}